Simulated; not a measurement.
{"formula": "C17H22O5S", "space_group": "P1", "property": "effective masses", "method": {"name": "r²SCAN+rVV10 without spin–orbit coupling or phonons, as the bare bands' conductivity masses, averaged over each edge's carriers at 300 K", "program": "The DFT code and BoltzTraP2 26.3.1"}, "notes": ["A carrier's mass is the harmonic mean over directions.", "The distance to the next band is the least at one k-point, among the states within 0.1 eV of the edge.", "A density-of-states mass gives the effective density of states at 300 K, and can lie under the conductivity mass where a band isn't parabolic.", "Values are capped at 50 mₑ. A heavier mass is only rough, and the interpolation's noise can make it far too light.", "Coordinates of k are in the reciprocal axes of the conventional cell.", "The remaining notes are on the crystal's structure and ground state.", "In a crystal of molecules, the gap in r²SCAN+rVV10 was typically 35 to 45% narrower than by G₀W₀ in our tests."], "structure": {"cell": {"a": 7.468, "b": 8.1, "c": 8.344, "alpha": 110.19, "beta": 100.9, "gamma": 115.61}, "sites": [["C", "1a", 0, 0, 0], ["C", "1a", -0.0017, 0.0728, 0.1761], ["C", "1a", 0.0566, 0.6261, 0.4395], ["C", "1a", 0.1102, 0.6673, 0.1113], ["C", "1a", 0.1949, 0.9852, 0.7859], ["C", "1a", 0.1962, 0.0615, 0.9778], ["C", "1a", 0.1953, 0.2033, 0.3352], ["C", "1a", 0.2216, 0.5836, 0.2036], ["C", "1a", 0.2632, 0.6686, 0.4091], ["C", "1a", 0.3711, 0.3788, 0.663], ["C", "1a", 0.3892, 0.1946, 0.1349], ["C", "1a", 0.3898, 0.2642, 0.3133], ["C", "1a", 0.6284, 0.9535, 0.5803], ["C", "1a", 0.6174, 0.9021, 0.0518], ["C", "1a", 0.7812, 0.1833, 0.6615], ["C", "1a", 0.9064, 0.6232, 0.1427], ["C", "1a", 0.9362, 0.7019, 0.3443], ["H", "1a", 0.0332, 0.873, 0.4122], ["H", "1a", 0.0736, 0.6024, 0.9628], ["H", "1a", 0.0856, 1.0028, 0.696], ["H", "1a", 0.1206, 0.4128, 0.1354], ["H", "1a", 0.2173, 0.8377, 0.1768], ["H", "1a", 0.3332, 0.6001, 0.4694], ["H", "1a", 0.3577, 0.0712, 0.792], ["H", "1a", 0.3246, 0.4045, 0.781], ["H", "1a", 0.3751, 0.623, 0.1885], ["H", "1a", 0.4466, 0.2893, 0.6592], ["H", "1a", 0.4859, 0.5289, 0.6761], ["H", "1a", 0.5418, 0.2478, 0.1191], ["H", "1a", 0.5425, 0.3695, 0.434], ["H", "1a", 0.494, 0.8977, 0.1043], ["H", "1a", 0.585, 0.7454, 0.9777], ["H", "1a", 0.6182, 0.9684, 0.9574], ["H", "1a", 0.7219, 0.2734, 0.7365], ["H", "1a", 0.8022, 0.2168, 0.5478], ["H", "1a", 0.7804, 0.654, 0.3548], ["H", "1a", 0.8505, 0.8956, 0.8766], ["H", "1a", 0.938, 0.2293, 0.7534], ["H", "1a", 0.9535, 0.4552, 0.3758], ["O", "1a", 0.1761, 0.2636, 0.501], ["O", "1a", 0.4196, 0.8932, 0.5052], ["O", "1a", 0.6829, 0.8322, 0.5785], ["O", "1a", 0.7295, 0.5289, 0.0163], ["O", "1a", 0.8174, 0.0311, 0.2109], ["S", "1a", 0.0923, 0.7058, 0.6823]], "relaxed_in": "r²SCAN+rVV10", "starting_structure": "a measured one from the Crystallography Open Database"}, "values": {"electron_mass_mₑ": 42, "electron_masses_by_direction_mₑ": {"at 5° from c": 22, "at 7° from [1−10]": "over 50", "at 25° from [111]": "over 50"}, "electron_density_of_states_mass_mₑ": 17, "effective_density_of_conduction_states_at_300_K_per_cm3": 1.8e+21, "conduction_bottom_at": "zone-boundary point k = (0, 0, 0.5)", "distance_to_the_next_conduction_band_eV": 0.46, "hole_mass_mₑ": 22, "hole_masses_by_direction_mₑ": {"at 2° from c": 11, "at 17° from the normal to the bc plane": 37, "at 13° from [1−10]": 46}, "hole_density_of_states_mass_mₑ": 14, "effective_density_of_valence_states_at_300_K_per_cm3": 1.3e+21, "valence_top_at": "near k = (0.28, 0.34, −0.48)", "distance_to_the_next_valence_band_eV": 0.18}, "ground_state": {"method": "r²SCAN+rVV10", "program": "dft", "energy_above_hull_meV_per_atom": 178, "magnetic_order": "none"}, "notes_on_the_results": {"notes": ["Electrons, whose edge lies at the zone-boundary point k = (0, 0, 0.5): 21.5 mₑ at 5° from c, 67 at 7° from [1−10] and 100 at 25° from [111], with a harmonic mean of 42.3. Their density-of-states mass, with all bands and valleys, is 17.3 mₑ. At the edge's own wavevector, the next band lies 0.60 eV higher. Among the states within 0.1 eV of the edge, that vertical distance falls to about 0.46 eV."], "on_the_method": {"known_error": "We have no test on crystals of molecules or on bands as narrow as its electrons' and holes', whose masses depend strongly on the functional, and whose real carriers often hop as small polarons."}}, "run_times": {"this_property": ["r²SCAN+rVV10 single point with band energies, 5 runs (45 atoms, 3×3×3 k-mesh): from 11 s (bands at 2 k-points) to 51 s (bands at 320 k-points) on 16 vCPUs (AMD EPYC), summing to 2.6 min.", "BoltzTraP2, band interpolation and Boltzmann transport (45 atoms, 3 bands, 176 irreducible k-points): 2 s on 4 vCPUs (AMD EPYC).", "Together these used 42 vCPU-minutes."]}}